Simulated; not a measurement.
{"fragment": "NH3", "formula": "H3N", "covered_by": "CH2CHCH2*, 2 in the cell, or 1.8 a nm²", "face": "Ir(211)", "about": "Part of a network of reactions for the thermal atomic layer deposition of Ir on itself. The slab was cut from the crystal at rev-vdW-DF2's lattice (a = 3.859 Å), and is 8.5 Å thick, with its lowest 50% of atoms held. It has (111) terraces three atoms wide, between (100) steps. In rev-vdW-DF2's tests of this slab with Cl, CO and an adatom, a finer k-mesh than the energies' moved an energy of adsorption by up to 0.008 eV (0.4%), a wider cell (where the site was the same) by 0.009 eV (0.5%), and more held layers by 0.02 eV (1.2%), where the percentages are of those energies' mean size.", "method": "Plane-wave PAW DFT in our DFT code. rev-vdW-DF2 made the structures and vibrations, from starts that learned potentials proposed, and r²SCAN+rVV10, optB88-vdW and RPBE are single points on those structures. optB88-vdW is close kin to rev-vdW-DF2, so their agreement shows little. RPBE has no dispersion, so it binds large fragments too weakly, to the slab and to each other. A star marks what is adsorbed. Energies are electronic, with no zero-point energy unless they say so. PET-MAD ran with D3 dispersion. The slab is Ir72, with its lowest 36 atoms held, in a cell of 1.09 nm² by 25 Å, with a dipole correction. Its k-mesh is 2×2 shifted for structures and 3×3 shifted for energies, which are extrapolated from a Gaussian smearing of 0.2 eV. Each energy had a search for lower electronic states. rev-vdW-DF2's also tested for a magnet, and the other methods have spin only where it found one. In a bond or a structure the slab's atoms are marked (s) and the layer's (l), and z is from the slab's highest atom under the layer alone. Atoms count as bonded within 1.22 times the sum of their covalent radii plus 0.1 Å, and hollows of different stacking aren't told apart. Wavenumbers are with the slab held still, so by the reduced mass the stretch of a bond to one of its atoms is too low, by up to about half where that atom is much the lighter. The layer is held still too, so the stretch of a heavy atom's bond to one of its light atoms can be several times too low. The layer's copies are spectators, and whatever the equation names is added to them. Every structure has that same count, which stay whole on the slab but are arranged anew, and its energy is taken against the layer alone, as its own search arranged it, which needn't be the lowest way. What is added can squeeze the spectators into the rest of a small cell, which can cost more than on a wide face at this coverage. Only a metal atom that is added, bare or in a complex, may bond to spectators, and not if one of its ligands is their like. Any other bond to one counts as another species, and so as another step. Whether such a layer would form, or last at a process's temperature, isn't tested here.", "the_layer_alone_in_rev-vdW-DF2": {"copies_by_their_bonds": {"C to 1 Ir (×2); C to 2 Ir": 2}}, "known_errors": ["Against 9 binding energies of H, O and small molecules on Ru, Rh and Ir, derived from measurements, the mean absolute error was 0.33 eV (29% of the mean size) in rev-vdW-DF2, 0.49 (43%) in r²SCAN+rVV10, 0.33 (29%) in optB88-vdW and 0.29 (25%) in RPBE. In rev-vdW-DF2, all of them were too strong. RPBE's error is mostly that of NH₃ and two alkanes, which it binds too weakly or not at all. In rev-vdW-DF2, 7 differences between them of over 0.2 eV (0.61 on average) were 25% off, and 100% had the right sign. So rev-vdW-DF2 missed our pass mark (0.2 eV and 25%, with differences under 50% off and 85% right in sign). Trends between faces are barely tested. No measured case had a halogen, a precursor or a large ligand, or was on Mo or a compound.", "That check is of clean faces. Among spectators only two values were checked, water's binding among O on Ru and CO's barrier to burning among O on Rh (with 0.44 of a layer, against the measured 0.5), and the mean absolute error was 0.18 eV (20% of the mean size) in rev-vdW-DF2, 0.33 (37%) in r²SCAN+rVV10, 0.18 (21%) in optB88-vdW and 0.27 (30%) in RPBE. These are too few for a pass.", "A lower arrangement may exist. A fragment that is no step's reactant has seldom had such a start.", "Of 161 random states and tops on covered faces, a search twice as long from another seed found one lower by over 0.1 eV for 29 (18%), by 1.12 eV at most, and only a higher one for 25. It found one for 1 of the 2 that had none.", "In 14 random cases with no spin in the narrower cells, VASP's r²SCAN+rVV10 gave the saddles' heights over their two ends within 0.008 eV of this program's on average (1.0% of their mean size), and 0.04 eV at worst."], "search": "The learned potential PET-MAD relaxed 68 starts, and then 32 changes to the lowest. Another learned potential relaxed the lowest again. DFT relaxed 5 of the proposed structures.", "reaction": "NH3(g) → NH3*", "its_energy_eV": {"covered": {"rev-vdW-DF2": -1.14, "r²SCAN+rVV10": -1.27, "optB88-vdW": -1.14, "RPBE": -0.54, "range": "0.73 eV, 71% of their mean size (0.13 eV without RPBE)", "signs": "agree"}, "clean": {"rev-vdW-DF2": -1.46, "r²SCAN+rVV10": -1.63, "optB88-vdW": -1.43, "RPBE": -0.95}}, "rise_from_the_clean_face_eV": {"rev-vdW-DF2": 0.32, "r²SCAN+rVV10": 0.36, "optB88-vdW": 0.3, "RPBE": 0.41, "range": "0.11 eV, 32% of their mean size (0.06 eV without RPBE)", "signs": "agree"}, "in_rev-vdW-DF2": {"bonded": "N to 1 Ir", "bonded_on_the_clean_face": "N to 1 Ir", "bonds_to_the_slab_Å": {"N1–Ir(s)": [2.15]}, "own_bonds_Å": {"N1–H2": 1.03, "N1–H3": 1.02, "N1–H4": 1.02}, "bader_charge_e": 0.2, "bader_charges_e": {"N1": -0.99, "H2": 0.4, "H3": 0.4, "H4": 0.39}, "work_function_eV": {"the_layer_alone": 4.35, "with_it": 3.97}, "wavenumbers_cm-1": "67 103 138 383 661 665 1165 1554 1580 3287 3391 3443", "to_the_nearest_spectators_Å": ["H2–H(l) 2.37", "H3–H(l) 3.47"], "structure_Å": "N1 0.00 0.00 1.76; H2 0.93 0.38 1.51; H3 -0.61 0.79 1.99; H4 0.09 -0.63 2.56; Ir(s) -0.74 -0.98 0.00; H(l) 2.48 -1.35 1.96; H(l) -3.82 2.00 2.51"}, "run_times": ["a search for a fragment's layers with the learned potential PET-MAD (136 atoms): 4,141 s on 16 vCPUs (AMD EPYC).", "anneals by molecular dynamics, and relaxations with a learned potential, and not DFT (88 atoms): 62 s on one shared H100.", "relaxations with a learned potential, and not DFT, 2 runs (88 to 92 atoms): 2 s each on one shared H100.", "rev-vdW-DF2 relaxation of a slab in our DFT code, 9 runs (88 to 92 atoms): 135 to 797 s each on 16 vCPUs (AMD EPYC, Intel Xeon).", "rev-vdW-DF2 single point on a slab in our DFT code, with a search for lower electronic states, 4 runs (88 to 92 atoms): 65 to 674 s each on 16 vCPUs (AMD EPYC, Intel Xeon).", "a search for a fragment's poses with the learned potential PET-MAD (76 atoms): 95 s on 16 vCPUs (AMD EPYC).", "a search for a fragment's poses among spectators with the learned potential PET-MAD (92 atoms): 469 s on 16 vCPUs (Intel Xeon).", "r²SCAN+rVV10 single point on a slab in our DFT code, with a search for lower electronic states, 2 runs (88 to 92 atoms): 176 to 243 s each on 16 vCPUs (AMD EPYC).", "optB88-vdW single point on a slab in our DFT code, with a search for lower electronic states, 2 runs (88 to 92 atoms): 96 to 123 s each on 16 vCPUs (Intel Xeon).", "RPBE single point on a slab in our DFT code, with a search for lower electronic states, 2 runs (88 to 92 atoms): 40 to 63 s each on 16 vCPUs (AMD EPYC, Intel Xeon).", "rev-vdW-DF2 force constants of an adsorbate by finite differences in our DFT code (92 atoms): 347 s on 16 vCPUs (AMD EPYC)."]}